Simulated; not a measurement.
{"reaction": "[CrF₅(H₂O)]²⁻ + F⁻ ⇌ [CrF₆]³⁻ + H₂O", "what": "Binding of F⁻, to give Cr(III) with 6 × fluoride, at a net charge of −3", "ligand": {"name": "fluoride", "as_a_neutral_molecule": "HF", "SMILES_without_its_movable_protons,_and_with_its_donors_numbered": "[F-:1]"}, "about": "An equilibrium in water at 25 °C and infinite dilution, of the sort that decides what wet etches, cleans and polishes dissolve and keep in solution. A complex here has one central atom, and is given in its lowest form found, with whatever number of bound waters that has. Ions and ligands are crossed to fill series, so many of these species would really precipitate, polymerise or react further, or form too slowly to be seen, and none of that is considered.", "series": ["Binding of F⁻, to give M(III) with 6 × fluoride, at a net charge of −3", "Binding of L, with a charge of −1, to give Cr(III) with 6 × L, at a net charge of −3", "Binding of F⁻, to give Cr(III) with n × fluoride, at a net charge of +3 − n"], "method": {"solvent": "There are two models of the water, both inside a continuum. The fuller one gives each solute 12 explicit outer waters, beyond any that are bound to its centre. The other has no outer waters. The continuum has no hydrogen bonds, and hydrates small or highly charged ions too weakly, so without outer waters a reaction that neutralises charge is often too favourable by many powers of ten.", "structures": "The learned potential OrbMol-v2, with a cheap continuum and corrections from DFT, searched the number of bound waters, the donors, the protons' places, the shape and the conformation. The lowest forms were then relaxed in B3LYP-D4 by PySCF, in C-PCM water with SMD's radii, with def2-SVP on H to F, def2-TZVP on heavier atoms (less the main groups' f functions), and diffuse functions on N, chalcogens and halogens. They were ranked by their free energy in ωB97M-V, the main method, less 8 kJ/mol for each bound water, which is our estimate of its gain from outer waters. The lowest was given outer waters, as were any close second and any likely form with one or two more bound waters, which may last only among outer ones. The lowest of those was then taken, by that method and the potential's vibrations, or by DFT's own where those were in doubt. It's used in every method. The model with no outer waters uses the form from which that cluster was begun, which needn't be its own lowest. Except under its clusters, a species is described below as it is with no outer waters.", "outer_waters": "The learned potential searched about 250 arrangements of the outer waters on that form, and B3LYP-D4 relaxed the whole of the likeliest cluster in which the solute keeps its protons and ligands. Its vibrations are from one-sided differences of DFT's forces, less the potential's estimate of their anharmonic error. A solute X has the chemical potential of X(H₂O)₁₂, less that of (H₂O)₁₂ at a twelfth of the liquid's concentration. One minimum so stands for the liquid's many arrangements. Bound waters may come off as it relaxes, which leaves more than 12 outer ones, and those further ones are subtracted at water's own chemical potential. The solute's conformation isn't searched again among the waters, so it may keep an inner hydrogen bond that they would really open. A free ligand, or an ion with only water's ligands, usually has the mean of two or three independent searches. Any CCSD(T) value with outer waters is ωB97M-V's, plus what CCSD(T) changes in the reaction without them, in which each proton is for this counted as H₃O⁺ less H₂O. There is none if a species has another form among the waters.", "free_energies": "All methods share the terms for nuclear motion: a rigid rotor with B3LYP-D4's unscaled harmonic vibrations, from differences of its forces, with Grimme's free-rotor entropy for modes under about 100 cm⁻¹. Small imaginary wavenumbers, which waters' nearly free turns often give, count as real. The terms include the spin's multiplicity and the symmetry number, which for a complex and its clusters is that of its donors on the nearest ideal polyhedron, halved if it's chiral and its ligand isn't. A linear complex has the whole molecule's, if that is larger. Other forms, conformers and orbital degeneracy aren't counted. Solutes are at 1 mol/L, and water is the pure liquid.", "stand_ins": "So it searched again, with a closed-shell element standing in for the centre, for the forms and outer waters of [CrF₅(H₂O)]²⁻, and for the forms and outer waters of [CrF₆]³⁻. DFT relaxed both results with the real element, and the second was taken if it was clearly lower or a new form.", "energies": "Final energies are single points by PySCF, in the def2-TZVPD basis with density fitting, in SMD's continuum of water at 25 °C, with SMD18's radii for Br and I and at least 2 Å for each metal. Elements past Kr have def2's scalar-relativistic core potentials, and there is no other relativity, no spin–orbit coupling and no counterpoise correction. The second continuum is C-PCM, with 1.2 times the van der Waals radii (1.32 Å for H, and at least 2.4 Å for metals) and no surface tensions. The values in a vacuum are on the same structures. There most ions with two or more negative charges don't bind their last electrons, which only the basis holds in. Open shells are unrestricted. Several fillings of the centre's open shell were tried where its levels lie close.", "water": "With outer waters, a water molecule's chemical potential is the step from (H₂O)₁₂ to (H₂O)₁₃, by the means of about 16 searches of each. Without them, it's that of one molecule in the continuum, at 55.34 mol/L.", "properties": "Charges, spins and Wiberg's bond orders are of ωB97M-V's orbitals in SMD, in intrinsic atomic orbitals that are built on the free atoms' Hartree–Fock orbitals. The frontier levels are that calculation's too, where the lowest empty one is often a diffuse state, and the dipole is about the centre of mass.", "tests": "Of 464 species that were searched again with twice the starts, 13 came out over 14 kJ/mol lower with outer waters, which is 2.5 powers of ten in a constant, and 13 as much higher. The largest fall was 25 kJ/mol. Of 925 searches of outer waters on ions that had several, 1 ended over 25 kJ/mol above their middle one, or the lower of two. Such a stray is left out, but wouldn't be noticed in a complex with a ligand, which nearly always has only one. In 189 reactions with no outer waters, ωB97M-V/def2-QZVPPD was 2.9 kJ/mol from the main method on average (4.2% of their free energies' mean size). In 189 reactions with no outer waters, ωB97M-V by Psi4 was 0.9 kJ/mol from the main method on average (1.3% of their free energies' mean size).", "runs": "The runs below include those on rival forms, whose warnings needn't apply to the forms that are used."}, "results": [{"model": "with 12 outer waters", "equation": "[CrF₅(H₂O)]²⁻ + F⁻ ⇌ [CrF₆]³⁻ + H₂O", "known_error": "Against 553 binding constants that were measured, or follow from measured constants, ωB97M-V's values with 12 outer waters were 2.5 powers of ten off on average (50% of their mean size), with a mean error of +1.8. The other methods' average misses were: PBE0-D3(BJ) 3.3, r²SCAN-D4 2.9, CCSD(T) 2.5 (on 131). Between like-charged cases that differ only in the ion or the ligand, the 2741 changes were off by 67% of their measured mean size, and 92% of the 1754 of a power of ten or more had the right sign. Within one oxidation state, the 2708 changes were off by 67% of their measured mean size, and 92% of the 1736 of a power of ten or more had the right sign. The check of ωB97M-V, whose marks were 2 powers of ten, 50% and 85%, was missed. For the 270 with a ligand that we class, like this one, as binding by one donor, the mean error was +0.3, with a standard deviation of 1.9. For the 16 with this ion, the mean error was +0.8, with a standard deviation of 3.0. For the 44 with this ligand, the mean error was +0.1, with a standard deviation of 1.5. Too few have this case's charges to give an error for those.", "scatter": "Independent searches of one solute's outer waters scatter by about 6 kJ/mol, which here is a standard deviation of about 1.5 in the value.", "log₁₀ K of binding": {"ωB97M-V": -1.7, "PBE0-D3(BJ)": -2.1, "r²SCAN-D4": -2.7}, "agreement": "The 3 methods agree in sign, and span 1.0, or 59% of ωB97M-V's value. They share the structures and the model of the water, whose errors aren't in that spread."}, {"model": "with no outer waters", "equation": "[CrF₅(H₂O)]²⁻ + F⁻ ⇌ [CrF₆]³⁻ + H₂O", "known_error": "Against 553 binding constants that were measured, or follow from measured constants, ωB97M-V's values with no outer waters were 9.3 powers of ten off on average (185% of their mean size), with a mean error of +9.3. The other methods' average misses were: PBE0-D3(BJ) 10.0, r²SCAN-D4 10.1, LC-ωPBE-D3(BJ) 10.4, CCSD(T) 9.1 (on 188). Between like-charged cases that differ only in the ion or the ligand, the 2741 changes were off by 121% of their measured mean size, and 93% of the 1754 of a power of ten or more had the right sign. Within one oxidation state, the 2708 changes were off by 120% of their measured mean size, and 93% of the 1736 of a power of ten or more had the right sign. The check of ωB97M-V, whose marks were 2 powers of ten, 50% and 85%, was missed. For the 270 with a ligand that we class, like this one, as binding by one donor, the mean error was +6.9, with a standard deviation of 5.1. For the 16 with this ion, the mean error was +14.1, with a standard deviation of 9.2. For the 44 with this ligand, the mean error was +14.4, with a standard deviation of 3.7. Too few have this case's charges to give an error for those.", "log₁₀ K of binding": {"ωB97M-V": 6.9, "PBE0-D3(BJ)": 6.5, "r²SCAN-D4": 7.3, "LC-ωPBE-D3(BJ)": 6.3}, "agreement": "The 4 methods agree in sign, and span 1.0, or 14% of ωB97M-V's value. They share the structures and the model of the water, whose errors aren't in that spread.", "in_another_continuum": {"ωB97M-V in C-PCM": 5.8}}], "free_energy's_parts_kJ_per_mol": {"ωB97M-V energy in a vacuum": 594.3, "ωB97M-V SMD solvation": -636.7, "B3LYP-D4 nuclear motion, with spin and symmetry": 2.8, "total with no outer waters": -39.6, "ωB97M-V change to the model with outer waters": 49.2, "total with 12 outer waters": 9.5}, "species": [{"species": "[CrF₅(H₂O)]²⁻", "spin": "quartet", "spins_tried": ["quartet"], "ωB97M-V_⟨S²⟩": 3.762, "coordination_number": 6, "shape": "octahedral", "opposite_each_other": ["F and F", "F and F", "F and H₂O"], "bonds_to_the_centre": [{"donor": "F", "B3LYP-D4_lengths_Å": [1.896, 1.923, 1.924, 1.926, 1.926], "ωB97M-V_bond_orders": [0.45, 0.4, 0.4, 0.4, 0.4]}, {"donor": "H₂O", "B3LYP-D4_lengths_Å": [2.136], "ωB97M-V_bond_orders": [0.23]}], "ωB97M-V_charges_e": {"Cr": 1.63, "F, on average": -0.75, "H₂O": 0.12}, "ωB97M-V_spin_on_the_centre": 2.83, "most_positive_proton": {"on": "O", "ωB97M-V_charge_e": 0.427, "B3LYP-D4_bond_length_Å": 0.972}, "ωB97M-V_levels_eV": {"highest filled": -9.357, "lowest empty": 0.925}, "ωB97M-V_dipole_D": 8.89, "ωB97M-V_SMD_solvation_energy_kJ_per_mol": -957.6, "B3LYP-D4_zero_point_energy_kJ_per_mol": 88.5, "symmetry_number": 4, "searched": {"relaxations by the learned potential": 704, "constitutions ranked by DFT": 13, "forms that DFT began to relax": 14}, "its_clusters_with_outer_waters": [{"hydrogen_bonds_given_to_the_outer_waters": 2, "hydrogen_bonds_taken_from_them": 9, "ωB97M-V_charge_on_them_e": -0.4, "B3LYP-D4_bonds_to_the_centre_Å": {"F": [1.898, 1.909, 1.927, 1.934, 1.947], "H₂O": [2.079]}, "ωB97M-V_chemical_potential_less_that_with_no_outer_waters_kJ_per_mol": -64.5}]}, {"species": "F⁻", "spin": "singlet", "ωB97M-V_most_negative_donor's_charge_e": -1.0, "ωB97M-V_levels_eV": {"highest filled": -10.196, "lowest empty": 3.901}, "ωB97M-V_dipole_D": 0.0, "ωB97M-V_SMD_solvation_energy_kJ_per_mol": -358.7, "B3LYP-D4_zero_point_energy_kJ_per_mol": 0.0, "symmetry_number": 1, "its_clusters_with_outer_waters": [{"hydrogen_bonds_given_to_the_outer_waters": 0, "hydrogen_bonds_taken_from_them": 5, "ωB97M-V_charge_on_them_e": -0.36, "ωB97M-V_chemical_potential_less_that_with_no_outer_waters_kJ_per_mol": -73.5}, {"hydrogen_bonds_given_to_the_outer_waters": 0, "hydrogen_bonds_taken_from_them": 4, "ωB97M-V_charge_on_them_e": -0.35, "ωB97M-V_chemical_potential_less_that_with_no_outer_waters_kJ_per_mol": -68.4}, {"hydrogen_bonds_given_to_the_outer_waters": 0, "hydrogen_bonds_taken_from_them": 4, "ωB97M-V_charge_on_them_e": -0.33, "ωB97M-V_chemical_potential_less_that_with_no_outer_waters_kJ_per_mol": -70.5}]}, {"species": "[CrF₆]³⁻", "spin": "quartet", "spins_tried": ["quartet"], "ωB97M-V_⟨S²⟩": 3.762, "coordination_number": 6, "shape": "octahedral", "bonds_to_the_centre": [{"donor": "F", "B3LYP-D4_lengths_Å": [1.946, 1.946, 1.947, 1.947, 1.947, 1.947], "ωB97M-V_bond_orders": [0.38, 0.38, 0.38, 0.38, 0.38, 0.38]}], "ωB97M-V_charges_e": {"Cr": 1.64, "F, on average": -0.77}, "ωB97M-V_spin_on_the_centre": 2.83, "ωB97M-V_levels_eV": {"highest filled": -9.052, "lowest empty": 1.173}, "ωB97M-V_dipole_D": 0.0, "ωB97M-V_SMD_solvation_energy_kJ_per_mol": -1922.2, "B3LYP-D4_zero_point_energy_kJ_per_mol": 27.5, "B3LYP-D4_symmetric_stretch_of_the_bonds_to_the_centre_cm⁻¹": 470, "symmetry_number": 24, "searched": {"relaxations by the learned potential": 704, "constitutions ranked by DFT": 4, "forms that DFT began to relax": 2}, "B3LYP-D4_harmonic_wavenumbers_cm⁻¹": "171 176 180 233 239 240 273 275 277 368 370 441 442 444 470", "B3LYP-D4_atoms_Å": "Cr 0.000 0.000 0.000; F -1.726 0.326 -0.838; F 0.887 0.342 -1.699; F -0.886 -0.342 1.699; F 1.727 -0.325 0.838; F -0.137 -1.889 -0.451; F 0.138 1.890 0.450", "its_clusters_with_outer_waters": [{"hydrogen_bonds_given_to_the_outer_waters": 0, "hydrogen_bonds_taken_from_them": 10, "ωB97M-V_charge_on_them_e": -0.7, "B3LYP-D4_bonds_to_the_centre_Å": {"F": [1.917, 1.919, 1.937, 1.945, 1.949, 1.949]}, "ωB97M-V_chemical_potential_less_that_with_no_outer_waters_kJ_per_mol": -95.2}], "the_first_cluster's_B3LYP-D4_atoms_Å": "Cr 0.000 0.000 0.000; F -1.861 0.355 -0.454; F 0.517 0.342 -1.844; F -0.568 -0.408 1.807; F 1.836 -0.320 0.448; F -0.216 -1.883 -0.456; F 0.203 1.855 0.449; O 1.011 -1.302 3.794; H 0.404 -0.936 3.111; H 1.692 -1.753 3.250; O -2.630 -2.185 1.919; H -1.880 -1.551 1.885; H -3.032 -2.116 1.029; O -3.604 -1.602 -0.738; H -3.103 -2.118 -1.411; H -3.010 -0.823 -0.600; O -1.190 -0.224 -3.844; H -0.493 -0.047 -3.171; H -1.903 0.396 -3.568; O -2.914 1.588 -2.593; H -2.541 1.201 -1.768; H -2.440 2.445 -2.703; O -1.543 3.991 -2.891; H -0.735 3.924 -2.314; H -1.197 4.053 -3.794; O 0.551 -3.995 0.929; H 0.229 -3.226 0.396; H 0.743 -4.687 0.279; O -1.723 -2.646 -2.528; H -1.115 -2.447 -1.778; H -1.622 -1.851 -3.101; O 0.657 3.780 -1.299; H 0.454 3.088 -0.620; H 1.306 3.328 -1.884; O 2.298 2.049 -2.775; H 2.177 2.080 -3.736; H 1.665 1.357 -2.459; O 2.698 -2.428 1.810; H 2.042 -3.103 1.529; H 2.442 -1.635 1.278; O -5.854 -0.615 -1.974; H -6.586 -1.186 -1.696; H -5.059 -0.990 -1.521"}], "run_times": ["a search by a learned potential (OrbMol-v2, with a cheap continuum), with single points by B3LYP-D4 in C-PCM water in PySCF, 3 runs (3 to 9 atoms): 18 to 121 s each on 8 vCPUs (AMD EPYC).", "relaxation of the likeliest forms by B3LYP-D4 in C-PCM water, in PySCF, 4 runs (7 to 9 atoms): 36 to 312 s each on 8 vCPUs (AMD EPYC).", "a search by a learned potential (OrbMol-v2, with a cheap continuum), with single points and forces by B3LYP-D4 in C-PCM water in PySCF, 2 runs (7 to 9 atoms): 48 to 86 s each on 8 vCPUs (AMD EPYC, Intel Xeon).", "a search by a learned potential (OrbMol-v2, with a cheap continuum and a closed-shell stand-in for the centre), with single points by B3LYP-D4 in C-PCM water in PySCF, 2 runs (7 to 9 atoms): 43 to 72 s each on 8 vCPUs (Intel Xeon).", "a search by a learned potential (OrbMol-v2, with a cheap continuum and a closed-shell stand-in for the centre), with single points and forces by B3LYP-D4 in C-PCM water in PySCF, 2 runs (7 to 12 atoms): 58 to 149 s each on 8 vCPUs (AMD EPYC).", "relaxation of the likeliest forms by B3LYP-D4 in C-PCM water, in PySCF (3 atoms): 17 s on 4 vCPUs (AMD EPYC).", "vibrations by B3LYP-D4 in C-PCM water, in PySCF, 3 runs (3 to 9 atoms): 5 to 219 s each on 4 vCPUs (AMD EPYC, Intel Xeon).", "def2-TZVPD single points in PySCF, in four functionals in SMD water, and in ωB97M-V also in C-PCM and a vacuum, 5 runs (1 to 9 atoms): 8 to 268 s each on 4 vCPUs (AMD EPYC, Intel Xeon).", "a search of outer waters by a learned potential (OrbMol-v2, with a cheap continuum), 5 runs (37 to 45 atoms): 409 to 849 s each on 32 vCPUs (AMD EPYC).", "relaxation with outer waters by B3LYP-D4 in C-PCM water, in PySCF, 7 runs (37 to 45 atoms): 219 to 1,425 s each on 16 vCPUs (AMD EPYC, Intel Xeon).", "a search of outer waters by a learned potential (OrbMol-v2, with a cheap continuum), with a closed-shell stand-in for the centre, 2 runs (43 to 45 atoms): 882 to 923 s each on 32 vCPUs (AMD EPYC).", "vibrations with outer waters by B3LYP-D4 in C-PCM water, in PySCF, 7 runs (37 to 45 atoms): 590 to 1,669 s each on 32 vCPUs (AMD EPYC).", "def2-TZVPD single points in PySCF, in three functionals in SMD water, 2 runs (43 to 45 atoms): 1,108 to 1,334 s each on 16 vCPUs (Intel Xeon).", "single point by B3LYP-D4 in C-PCM water, in PySCF (1 atoms): 10 s on 4 vCPUs (AMD EPYC).", "def2-TZVPD single points in PySCF, in three functionals in SMD water, 3 runs (37 atoms): 510 to 528 s each on 8 vCPUs (AMD EPYC)."]}